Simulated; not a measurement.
{"film": "Rh", "face": "Rh(111)", "precursor": "Rh(CH2CHCH2)(CO)2", "co_reactants": ["H2O"], "about": "A calculated cycle of thermal atomic layer deposition (ALD), in growth on one face of the film itself, so it says nothing of nucleation on another material. Its values are calculated, and use a measurement only where they say so. The precursor and the process may never have been tried, and volatility wasn't calculated. * marks an adsorbed species, (g) a gas and (s) a solid. Formulas show which atoms are joined, and no multiple bonds.", "caveat": "In rev-vdW-DF2's tests of this slab with Cl, CO and an adatom, a finer k-mesh than the energies' moved an energy of adsorption by up to 0.01 eV (0.6%), a wider cell (where the site was the same) by 0.04 eV (2.1%), and more held layers by 0.06 eV (3.0%), where the percentages are of those energies' mean size. The clean slab has no moment in rev-vdW-DF2, but r²SCAN+rVV10 has a magnetic state that is 3 meV an atom lower, which isn't used.", "series": ["Thermal ALD on Rh(111) with H2O, in which the metal's precursor changes", "Thermal ALD on Rh(111) from Rh(CH2CHCH2)(CO)2, in which the co-reactant changes", "Thermal ALD from Rh(CH2CHCH2)(CO)2 and H2O, in which the film or its face changes"], "conditions": "Rh(CH2CHCH2)(CO)2 at 10 Pa for 2 s, then H2O at 100 Pa for 10 s, each followed by 5 s in vacuum.", "method": {"slab": "The slab was cut from the crystal at rev-vdW-DF2's lattice (a = 3.811 Å), and is 6.6 Å thick, with its lowest 50% of atoms held.", "dft": "Plane-wave PAW DFT in our DFT code. Each adsorbed fragment and each step was calculated alone on a slab about 11 to 14 Å wide. Learned potentials proposed poses and paths, and rev-vdW-DF2 gave the structures and the adsorbates' harmonic vibrations. r²SCAN+rVV10, optB88-vdW and RPBE are single points on those. optB88-vdW is close kin to rev-vdW-DF2, so their agreement shows little. RPBE has no dispersion, and can leave a molecule unbound on those structures, which acts as a false barrier to its landing, so its kinetics means little for bulky precursors.", "network": "The steps were listed by rule: the loss of each ligand, the scissions of small fragments, chosen transfers of H and of ligands, and the ways to volatile products. A step outside that list may be faster. A metal complex or silane that any of our cycles doses is taken only in the pose in which it lands, even where a step makes it on the face. Some have a form that is lower by 0.2 to about 2 eV, so such a step can be far too slow. A larger ligand breaks down only by the one or two routes that a rough search with the learned potential PET-MAD found easiest, and takes H in one order. That choice matters: for one Ru precursor, adding other cycles' carbon fragments cut the growth 7 to 600 times, and the precursor's own deposition thousands of times.", "rates": "Harmonic transition-state theory, on the adsorbates' own modes less a saddle's lowest, with those under 50 cm⁻¹ raised to that, and ideal gases with their full entropy. There's no tunnelling, and equivalent paths count once. Diffusion and a molecule's landing in its adsorbed state are assumed to have no barrier. An atom joins or leaves a solid, with no barrier, as a bare adatom. On a flat face a lone one usually lies well above the solid, so the last ligand may leave more easily at a real step or island. A metal atom can also do so with one of the face's O, as at a kink, and in a further run with one halogen. Either can give etching, which may or may not be real. Where DFT's layers of a compound film's own elements, or of Al or Zn, gather into islands, atoms also pass straight between those and the solids, which can speed etching as well as growth, though a step's values are a lone adatom's. Other atoms first have to leave theirs.", "simulation": "Our own mean-field rate equations, with 15 sites a nm² and nothing fitted to measurements, ran from the clean face for up to 100 cycles. Residues can go on building up for thousands, so even a growth that isn't marked as still changing may later fall, or stop. By-products never return, one with a metal, Si or B but no C or H leaves no faster than its vapour pressure in that functional allows (where it isn't also a reactant, and the calculated solids and 100 Pa of O2 can make it up; RPBE's is often many powers of ten above the others', and can give false etching), and the face keeps its structure. In a cycle, residues stay on top and block the face, and a solid that their chemical potentials favour is only noted. The precursor was also run by itself, on the steps that all its cycles on this face share, and once more with its metal's carbides, nitrides, oxides and phosphides free to grow and one atomic layer of the film within reach. Any carbon of its own can also become graphite, with no barrier, in a third such run, and in no other. In those three its own O, and its N except on a nitride, are crowded as its other fragments are. No other solid has a surface of its own, so the model can miss the growth of an oxide that ends a real window. The cycles ended sooner only where they repeated exactly, or were very slow to integrate. Any others are marked as still changing if their deposit varied by over 5% plus 0.005 atoms a nm² in the last 30, unless they swing. A swing's mean can depend on the time steps. Bare foreign adatoms that are under 1e-20 a site name no solid, unless the face also holds islands of them, or bare carbon chains.", "crowding": "A fragment's binding weakens as in DFT's layers of it, or of one with the same two or more atoms other than H, and steeply beyond the densest, which a small cell can make too sharp for a large ligand. Any other, and NH3, is raised by the layer's spreading pressure times its van der Waals footprint, and if it's volatile by at most its binding. Any attraction in DFT's layers is left out, unless single atoms gather into islands. A gas with a calculated vapour pressure counts as volatile above 1e-4 Pa, a sharp switch that can itself start or stop the growth. Only this cycle's own layers lend their curves, so another cycle on this face may crowd the same fragment differently. A molecule that may lie on top of the layer takes almost no room, so one that evaporates slowly can pile up past a layer. A metal complex's saddle is raised as its reactants are, and any other by the mean of its two sides. There are no hydrogen bonds between unlike species, so NH3 and H2O are hindered too much. In 5678 of our rev-vdW-DF2 calculations of a fragment or a saddle in a layer of another, made after this rule was chosen, the mean rise was 0.52 eV, and 0.80 eV by this rule, whose mean error was 0.50 eV (77% of the rises' mean size). 40% of those layers were of O, CO, Cl or F, and 75% on pure metals. A full layer can jam, since a step's products need their whole size in it, which can give a false lack of growth. Growth can be very sensitive to those sizes: making one residue 7% smaller cut one cycle's a hundredfold, and giving fragments that differ only in H their own sizes, in place of one, moved some onsets by over 200 K, in several functionals alike. The model also assumes that H crowds only H, that bare metal atoms crowd only each other, that a co-reactant's own O, N, halogen, Si, B, Al or Zn species crowd only each other (but for O beside a halide or oxide precursor), and that all the rest crowd each other. In DFT's layers those groups do crowd each other. The assumption stands in for a real layer's defects and for reactions on top of it, so the groups' amounts can add up to more than a real face holds. One further run has a single group. Where a layer was calculated in two cells, and its lone fragment binds more strongly in the wider one than in the narrower, that gain is left out, as is any smaller repulsion."}, "checks_against_measurements": ["This model missed our pass mark against published processes (70% of each outcome right, and temperatures within 50 K, better than guessing their median and 75% in order). So did an earlier version, whose cases guided its changes. It ran at its own doses, on flat faces, and is fitted to no case, but wasn't built blind to any. Growth counted, self-limited or not, at any temperature that the paper tried, unless one foreign solid stayed favoured. The figures are rev-vdW-DF2's. Its new cases are too few for a pass. Of 6 processes that grew the metal, it grew it in 3, but all of those are just old cases with one more dose. In 6 that grew an oxide or a nitride, it grew no metal, but nothing else either. For 7 precursors, its temperatures of decomposition were a mean 219 K from the published ones (42% of the absolute temperature; +162 K with its sign), or 120 K (23%; +40 K) if their carbon can become graphite, against 85 K for guessing their median. Many of the published ones are only upper bounds, and one is disputed. On the old cases, which are no test of the changes, it grew the metal in 19 of the 24 that did (RPBE in 4, and rev-vdW-DF2 in 2 if every adsorbate crowds every other), and wrongly in 3 of the 11 that didn't. It was off by 78 K (16%; +58 K) in 18 lowest reported temperatures of growth, against 47 K for guessing, and by 267 K (50%; +255 K) in 8 of decomposition, or 126 K (24%; +37 K) with graphite, against 86 K. Temperatures outside 50 to 650 °C count as those ends, and without graphite 9 of the 15 precursors didn't decompose below 650 °C. Most of the processes that grew the metal burn the ligands of Ru, Rh or Ir, and none confirms the model's growth from a chloride, or of a silicide or an aluminide.", "Against the tabulated enthalpies of 26 whole reactions of 12 precursors (halides, carbonyls and RuO₄), for each molecule of precursor, the mean absolute error was 1.57 eV (47% of the mean size) in rev-vdW-DF2, 1.59 (47%) in r²SCAN+rVV10, 1.94 (57%) in optB88-vdW and 1.76 (52%) in RPBE. Every one was too far uphill in every method, so the methods' spread doesn't show this error. VASP repeated three of them in all but RPBE, and was a further 0.05 to 0.36 eV uphill (2% to 13% of the error). In rev-vdW-DF2, 93 differences between them of over 0.3 eV (5.1 on average) were 15% off, and 95% had the right sign. So rev-vdW-DF2 missed our pass mark (0.5 eV and 15%). For 3 that burn two precursors' ligands, the mean absolute error was 5.53 eV (8.9% of the mean size) in rev-vdW-DF2, 4.46 (7.1%) in r²SCAN+rVV10, 5.67 (9.1%) in optB88-vdW and 4.88 (7.8%) in RPBE. So rev-vdW-DF2 missed our pass mark (the same).", "Against 15 barriers of small molecules on Ru, Rh, Ir and NiAl, derived from measurements (three are those of functionals that match molecular beams, one of them RPBE), the mean absolute error was 0.41 eV (46% of the mean size) in rev-vdW-DF2, 0.50 (55%) in r²SCAN+rVV10, 0.35 (39%) in optB88-vdW and 0.16 (18%) in RPBE. On average rev-vdW-DF2 put the 7 from the gas 0.56 eV (77%) too low, the 5 splittings on the surface 0.29 eV (31%) too low and the 3 recombinations 0.28 eV (22%) too high. In rev-vdW-DF2, 29 differences between them of over 0.2 eV (0.87 on average) were 58% off, and 86% had the right sign. So rev-vdW-DF2 missed our pass mark (0.2 eV and 25%, with differences under 50% off and 85% right in sign). RPBE met it. Trends between faces are barely tested. No measured case had a halogen, a precursor or a large ligand, or was on Mo or a silicide.", "Against 9 binding energies of H, O and small molecules on Ru, Rh and Ir, derived from measurements, the mean absolute error was 0.33 eV (29% of the mean size) in rev-vdW-DF2, 0.49 (43%) in r²SCAN+rVV10, 0.33 (29%) in optB88-vdW and 0.29 (25%) in RPBE. In rev-vdW-DF2, all of them were too strong. RPBE's error is mostly that of NH₃ and two alkanes, which it binds too weakly or not at all. In rev-vdW-DF2, 7 differences between them of over 0.2 eV (0.61 on average) were 25% off, and 100% had the right sign. So rev-vdW-DF2 missed our pass mark (0.2 eV and 25%, with differences under 50% off and 85% right in sign). Trends between faces are barely tested. No measured case had a halogen, a precursor or a large ligand, or was on Mo or a compound."], "this_network": {"fragments": 48, "steps": {"with a saddle": 76}, "layers": 11}, "how_steps_are_given": "Each functional's list is the reaction energy and the barrier (electronic, in eV), and log10 of the rate constant per second at 200, 300 and 400 °C. All are for the bare face, and count from reactants that lie apart, so crowding changes them. A rate is the constant times each reactant's coverage, and a landing's is for one site at its dose's pressure. The bonds and the prefactor are rev-vdW-DF2's, and the prefactor goes with the electronic barrier at 300 °C. The lists of fastest steps rank only scissions, chosen transfers and desorption, and not additions or most other reverse steps, which may be faster.", "cycle": {"simulation": "rev-vdW-DF2's at 225 °C", "outcome": "unlimited growth, with solid C favoured", "its last cycle's balance for each Rh atom, to two figures, without traces but with side reactions, which an endless supply of gas can make huge": "Rh(CH2CHCH2)(CO)2(g) + 4 H2O(g) → Rh(s) + 2.5 CO2(g) + 0.78 C2H2(g) + 0.89 CO(g) + 5.7 H2(g)", "doubt": "For its gases to leave at 225 °C, the model's crowding has to weaken their binding: C2H2's by at least 1.0 eV. On a real face they may stay, or react in another way.", "route": "One closed route along that cycle's net flows, for one unit of Rh. Others run beside it, so its net reaction needn't be the balance.", "net": {"reaction": "Rh(CH2CHCH2)(CO)2(g) + 8 H2O(g) → Rh(s) + 5 CO2(g) + 21/2 H2(g)", "electronic energy, and free energy at 200, 300 and 400 °C with each gas at 1 bar, in eV": {"rev-vdW-DF2": [2.24, -2.56, -3.19, -3.84], "r²SCAN+rVV10": [3.01, -1.8, -2.42, -3.08], "optB88-vdW": [1.92, -2.89, -3.51, -4.17], "RPBE": [2.38, -2.43, -3.05, -3.71]}, "agreement": "The functionals agree on the sign at 300 °C, where they differ by up to 1.09 eV, or 36% of its mean size.", "by_other_methods": {"about": "Enthalpy at 298 K, partly from measurement. The gases and the solid's free atoms are in each method, in Gaussians, with rev-vdW-DF2's vibrations. The atoms condense by their elements' measured enthalpies of sublimation (CRC Handbook, 2000), and a compound forms from its elements in rev-vdW-DF2. It has no spin–orbit coupling, whose lowering of a heavy atom would put deposition further downhill. No rate or simulation uses it. Against the tabulated enthalpies of 12 reductions of gaseous halides and oxides by H₂, the mean absolute error was 0.46 eV (20% of the mean size) in ωB97M-V, 0.55 (23%) in ωB97M(2) and 0.35 (15%) in CCSD(T). So ωB97M-V missed our pass mark (0.5 eV and 15%). On the 26 reactions by which the slabs' methods were checked, the mean absolute error was 0.72 eV (21% of the mean size) in ωB97M-V, 0.85 (25%) in ωB97M(2) and 0.32 (9.4%) in CCSD(T). On the 3 that burn ligands, the mean absolute error was 1.68 eV (2.7% of the mean size) in ωB97M-V, 1.68 (2.7%) in ωB97M(2) and 0.32 (2.1%) in CCSD(T) (on the 1 that gave a value). No scored case had Rh or Ir.", "enthalpy_at_25_°C_eV": {"CCSD(T)": 2.02, "ωB97M-V": 1.55, "ωB97M(2)": 1.86}}}, "doses": [{"dose": "Rh(CH2CHCH2)(CO)2", "sum": "Rh(CH2CHCH2)(CO)2(g) + 2 O* → Rh(s) + 2 CO2(g) + CCHC* + 2 H2(g)", "steps": [{"step": "Rh(CH2CHCH2)(CO)2(g) → Rh(CH2CHCH2)(CO)2*", "rev-vdW-DF2": [-3.27, 0.0, 3.8, 3.7, 3.7], "r²SCAN+rVV10": [-3.78, 0.0, 3.8, 3.7, 3.7], "optB88-vdW": [-3.25, 0.0, 3.8, 3.7, 3.7], "RPBE": [-1.63, 0.0, 3.8, 3.7, 3.7]}, {"step": "Rh(CH2CHCH2)(CO)2* → Rh(CH2CHCH2)(CO)* + CO*", "rev-vdW-DF2": [-0.11, 0.25, 10.7, 11.1, 11.5], "r²SCAN+rVV10": [-0.1, 0.24, 10.8, 11.3, 11.6], "optB88-vdW": [-0.07, 0.26, 10.6, 11.1, 11.4], "RPBE": [-0.14, 0.22, 11.1, 11.5, 11.7], "bonds_at_the_saddle": "Rh–C 2.76 Å", "log10_prefactor": 13.4}, {"step": "Rh(CH2CHCH2)(CO)* → Rh(CH2CHCH2)* + CO*", "rev-vdW-DF2": [0.08, 0.19, 10.6, 11.0, 11.2], "r²SCAN+rVV10": [0.12, 0.2, 10.5, 10.9, 11.1], "optB88-vdW": [0.13, 0.2, 10.5, 10.9, 11.1], "RPBE": [0.06, 0.21, 10.4, 10.8, 11.1], "bonds_at_the_saddle": "Rh–O 3.15 Å", "log10_prefactor": 12.6}, {"step": "Rh(CH2CHCH2)* → Rh* + CH2CHCH2*", "rev-vdW-DF2": [0.16, 0.38, 8.5, 9.1, 9.5], "r²SCAN+rVV10": [0.1, 0.34, 9.0, 9.5, 9.8], "optB88-vdW": [0.17, 0.41, 8.1, 8.8, 9.2], "RPBE": [0.56, 0.82, 3.8, 5.2, 6.2], "bonds_at_the_saddle": "Rh–C 2.18 Å", "log10_prefactor": 12.4}, {"step": "CH2CHCH2* → CH2CHCH* + H*", "rev-vdW-DF2": [0.06, 0.53, 8.2, 9.0, 9.5], "r²SCAN+rVV10": [0.0, 0.5, 8.6, 9.3, 9.8], "optB88-vdW": [0.17, 0.66, 6.9, 7.9, 8.6], "RPBE": [0.19, 0.68, 6.7, 7.7, 8.4], "bonds_at_the_saddle": "C–H 1.60 Å", "log10_prefactor": 13.7}, {"step": "CH2CHCH* → CH2CHC* + H*", "rev-vdW-DF2": [-0.22, 0.32, 10.7, 11.1, 11.4], "r²SCAN+rVV10": [-0.28, 0.3, 10.9, 11.3, 11.5], "optB88-vdW": [-0.15, 0.4, 9.9, 10.4, 10.8], "RPBE": [-0.17, 0.38, 10.1, 10.6, 11.0], "bonds_at_the_saddle": "C–H 1.57 Å", "log10_prefactor": 13.9}, {"step": "CH2CHC* → CHCHC* + H*", "rev-vdW-DF2": [0.02, 0.55, 8.4, 9.2, 9.8], "r²SCAN+rVV10": [-0.09, 0.49, 9.1, 9.8, 10.3], "optB88-vdW": [0.13, 0.66, 7.2, 8.2, 9.0], "RPBE": [0.15, 0.68, 7.0, 8.1, 8.9], "bonds_at_the_saddle": "C–H 1.58 Å", "log10_prefactor": 14.1}, {"step": "CHCHC* → CCHC* + H*", "rev-vdW-DF2": [0.23, 0.75, 6.4, 7.6, 8.4], "r²SCAN+rVV10": [0.19, 0.75, 6.4, 7.6, 8.4], "optB88-vdW": [0.32, 0.84, 5.5, 6.8, 7.8], "RPBE": [0.29, 0.81, 5.8, 7.1, 8.0], "bonds_at_the_saddle": "C–H 1.63 Å", "log10_prefactor": 14.2}, {"step": "CO* + O* → CO2*", "times": "2", "rev-vdW-DF2": [0.95, 1.43, -2.1, 0.6, 2.5], "r²SCAN+rVV10": [1.12, 1.54, -3.2, -0.3, 1.7], "optB88-vdW": [0.86, 1.39, -1.6, 1.0, 2.9], "RPBE": [0.38, 1.36, -1.2, 1.3, 3.1], "bonds_at_the_saddle": "O–C 1.78 Å", "log10_prefactor": 13.2}, {"step": "CO2* → CO2(g)", "times": "2", "rev-vdW-DF2": [0.17, 0.17, 12.3, 12.4, 12.5], "r²SCAN+rVV10": [0.27, 0.27, 11.3, 11.6, 11.8], "optB88-vdW": [0.23, 0.23, 11.7, 11.9, 12.1], "RPBE": [-0.11, 0.0, 13.0, 13.1, 13.1], "log10_prefactor": 14.0}, {"step": "2 H* → H2*, with no saddle by assumption", "times": "2", "note": "Many starts of H2* fell apart as they relaxed on the learned potential PET-MAD, so the simulation lets it split and rejoin with no saddle, beside any path that has one. DFT didn't test that.", "reaction_energy_eV": {"rev-vdW-DF2": 0.57, "r²SCAN+rVV10": 0.62, "optB88-vdW": 0.53, "RPBE": 0.53}}, {"step": "H2* → H2(g)", "times": "2", "rev-vdW-DF2": [0.47, 0.47, 9.4, 10.2, 10.7], "r²SCAN+rVV10": [0.65, 0.65, 7.4, 8.6, 9.3], "optB88-vdW": [0.39, 0.39, 10.3, 10.9, 11.3], "RPBE": [0.22, 0.22, 12.0, 12.3, 12.6], "log10_prefactor": 14.3}, {"step": "Rh* → Rh(s)", "reaction_energy_eV": {"rev-vdW-DF2": -1.55, "r²SCAN+rVV10": -1.62, "optB88-vdW": -1.47, "RPBE": -1.36}}]}, {"dose": "H2O", "sum": "CCHC* + 8 H2O(g) → 3 CO2(g) + 17/2 H2(g) + 2 O*", "steps": [{"step": "CCHC* → CHC* + C*", "rev-vdW-DF2": [-0.02, 1.13, 2.1, 4.2, 5.6], "r²SCAN+rVV10": [-0.18, 1.13, 2.2, 4.2, 5.6], "optB88-vdW": [0.04, 1.13, 2.2, 4.2, 5.6], "RPBE": [0.07, 1.18, 1.6, 3.7, 5.2], "bonds_at_the_saddle": "C–C 2.15 Å", "log10_prefactor": 14.1}, {"step": "H2O(g) → H2O*", "times": "8", "rev-vdW-DF2": [-0.5, 0.0, 5.3, 5.2, 5.2], "r²SCAN+rVV10": [-0.64, 0.0, 5.3, 5.2, 5.2], "optB88-vdW": [-0.51, 0.0, 5.3, 5.2, 5.2], "RPBE": [-0.08, 0.0, 3.7, 3.8, 3.9]}, {"step": "CHC* → C2* + H*", "rev-vdW-DF2": [0.56, 1.32, 0.6, 2.9, 4.5], "r²SCAN+rVV10": [0.49, 1.31, 0.7, 2.9, 4.5], "optB88-vdW": [0.6, 1.36, 0.2, 2.6, 4.2], "RPBE": [0.59, 1.35, 0.3, 2.6, 4.2], "bonds_at_the_saddle": "C–H 1.63 Å", "log10_prefactor": 14.5}, {"step": "2 H* → H2*, with no saddle by assumption", "times": "17/2", "values": "as above"}, {"step": "H2* → H2(g)", "times": "17/2", "values": "as above"}, {"step": "CCO* → CO* + C*", "rev-vdW-DF2": [-0.75, 0.52, 7.6, 8.5, 9.1], "r²SCAN+rVV10": [-0.97, 0.41, 8.7, 9.4, 9.9], "optB88-vdW": [-0.66, 0.58, 6.9, 7.9, 8.6], "RPBE": [-0.54, 0.6, 6.7, 7.7, 8.5], "bonds_at_the_saddle": "C–C 1.84 Å", "log10_prefactor": 13.0}, {"step": "CO2* → CO2(g)", "times": "3", "values": "as above"}, {"step": "C2* + O* → CCO*", "rev-vdW-DF2": [-0.94, 1.74, -5.4, -2.2, 0.1], "r²SCAN+rVV10": [-0.73, 1.91, -7.2, -3.7, -1.2], "optB88-vdW": [-1.03, 1.75, -5.5, -2.2, 0.0], "RPBE": [-1.34, 1.74, -5.4, -2.2, 0.1], "bonds_at_the_saddle": "C–O 1.86 Å", "log10_prefactor": 13.1}, {"step": "H2O* + O* → 2 OH*", "times": "8", "rev-vdW-DF2": [0.26, 0.37, 8.8, 9.2, 9.6], "r²SCAN+rVV10": [0.11, 0.37, 8.7, 9.2, 9.5], "optB88-vdW": [0.26, 0.38, 8.7, 9.2, 9.5], "RPBE": [0.53, 0.53, 6.8, 7.7, 8.5], "bonds_at_the_saddle": "O–H 1.32 Å, H–O 1.14 Å", "log10_prefactor": 12.5}, {"step": "OH* → H* + O*", "times": "16", "rev-vdW-DF2": [-0.29, 1.0, 4.3, 5.8, 6.9], "r²SCAN+rVV10": [-0.29, 1.11, 3.1, 4.8, 6.1], "optB88-vdW": [-0.25, 1.05, 3.8, 5.4, 6.6], "RPBE": [-0.3, 0.97, 4.6, 6.1, 7.1], "bonds_at_the_saddle": "O–H 1.36 Å", "log10_prefactor": 14.6}, {"step": "C* + O* → CO*", "times": "2", "rev-vdW-DF2": [-0.96, 1.84, -6.1, -2.7, -0.3], "r²SCAN+rVV10": [-0.79, 2.03, -8.2, -4.4, -1.8], "optB88-vdW": [-1.0, 1.84, -6.1, -2.7, -0.3], "RPBE": [-1.24, 1.8, -5.7, -2.4, 0.0], "bonds_at_the_saddle": "C–O 1.86 Å", "log10_prefactor": 13.5}, {"step": "CO* + O* → CO2*", "times": "3", "values": "as above"}]}]}, "competing_reactions": {"fastest_steps_of_each_reactant_and_ligand": {"Rh(CH2CHCH2)(CO)2*": [{"step": "Rh(CH2CHCH2)(CO)2* → Rh(CH2CHCH2)(CO)* + CO*", "values": "as above"}, {"step": "Rh(CH2CHCH2)(CO)2* → Rh(CO)2* + CH2CHCH2*", "note": "Its top is the highest of several saddles.", "rev-vdW-DF2": [-0.18, 0.53, 7.6, 8.4, 9.0], "r²SCAN+rVV10": [-0.3, 0.5, 7.9, 8.7, 9.2], "optB88-vdW": [-0.08, 0.61, 6.8, 7.8, 8.4], "RPBE": [0.23, 0.93, 3.4, 4.9, 6.0], "bonds_at_the_saddle": "Rh–C 2.20 Å", "log10_prefactor": 13.1}, {"step": "Rh(CH2CHCH2)(CO)2* → Rh(CH2CHCH)(CO)2* + H*", "rev-vdW-DF2": [-0.18, 0.69, 6.8, 7.7, 8.4], "r²SCAN+rVV10": [-0.32, 0.57, 8.0, 8.7, 9.3], "optB88-vdW": [-0.02, 0.89, 4.6, 5.9, 6.8], "RPBE": [0.27, 1.21, 1.2, 3.1, 4.5], "bonds_at_the_saddle": "C–H 1.56 Å", "log10_prefactor": 13.8}, {"step": "Rh(CH2CHCH2)(CO)2* → Rh(CH2CHCH2)(CO)2(g)", "rev-vdW-DF2": [3.27, 3.27, -15.7, -9.8, -5.7], "r²SCAN+rVV10": [3.78, 3.78, -21.2, -14.3, -9.5], "optB88-vdW": [3.25, 3.25, -15.5, -9.7, -5.5], "RPBE": [1.63, 1.63, 1.7, 4.6, 6.6], "log10_prefactor": 18.9}], "H2O*": [{"step": "H2O* → H2O(g)", "rev-vdW-DF2": [0.5, 0.5, 10.1, 10.8, 11.3], "r²SCAN+rVV10": [0.64, 0.64, 8.6, 9.6, 10.2], "optB88-vdW": [0.51, 0.51, 10.0, 10.7, 11.2], "RPBE": [0.08, 0.08, 13.0, 13.1, 13.1], "log10_prefactor": 15.2}, {"step": "H2O* + O* → 2 OH*", "values": "as above"}, {"step": "H2O* → OH* + H*", "rev-vdW-DF2": [-0.03, 0.92, 4.4, 5.8, 6.7], "r²SCAN+rVV10": [-0.17, 0.97, 3.9, 5.4, 6.4], "optB88-vdW": [0.01, 0.95, 4.1, 5.5, 6.5], "RPBE": [0.24, 1.01, 3.5, 5.0, 6.1], "bonds_at_the_saddle": "O–H 1.53 Å", "log10_prefactor": 13.9}], "CH2CHCH2*": [{"step": "CH2CHCH2* → CH2CHCH* + H*", "values": "as above"}], "CO*": [{"step": "CO* → CO(g)", "rev-vdW-DF2": [2.1, 2.1, -5.7, -1.9, 0.7], "r²SCAN+rVV10": [2.3, 2.3, -7.8, -3.7, -0.8], "optB88-vdW": [2.0, 2.0, -4.6, -1.0, 1.5], "RPBE": [1.58, 1.58, -0.2, 2.7, 4.6], "log10_prefactor": 16.6}, {"step": "CO* → C* + O*", "rev-vdW-DF2": [0.96, 2.8, -16.9, -11.8, -8.2], "r²SCAN+rVV10": [0.79, 2.83, -17.2, -12.1, -8.4], "optB88-vdW": [1.0, 2.84, -17.4, -12.2, -8.5], "RPBE": [1.24, 3.04, -19.5, -13.9, -10.0], "bonds_at_the_saddle": "C–O 1.86 Å", "log10_prefactor": 12.8}]}, "the_precursor_alone": {"about": "One dose and purge of the precursor on the clean face at 400 °C, in rev-vdW-DF2's simulation.", "gases_given_off_less_taken_up_per_nm2": {"CO(g)": 610, "C2H2(g)": 450, "H2(g)": 310, "Rh(CH2CHCH2)(CO)2(g)": -300, "CH3CHCH2(g)": 0.23}, "left_on_each_nm2": {"CCHC*": 3.6, "C2*": 0.52, "C*": 0.12}, "one_of_its_routes": "Rh(CH2CHCH2)(CO)2(g) → Rh(s) + 3/2 C2H2(g) + 2 CO(g) + H2(g)", "steps": [{"step": "Rh(CH2CHCH2)(CO)2(g) → Rh(CH2CHCH2)(CO)2*", "values": "as above"}, {"step": "Rh(CH2CHCH2)(CO)2* → Rh(CH2CHCH2)(CO)* + CO*", "values": "as above"}, {"step": "Rh(CH2CHCH2)(CO)* → Rh(CH2CHCH2)* + CO*", "values": "as above"}, {"step": "Rh(CH2CHCH2)* → Rh* + CH2CHCH2*", "values": "as above"}, {"step": "CH2CHCH2* → CH2CHCH* + H*", "values": "as above"}, {"step": "CH2CHCH* → CH2CHC* + H*", "values": "as above"}, {"step": "CH2CHC* → CHCHC* + H*", "values": "as above"}, {"step": "CHCHC* → CCHC* + H*", "values": "as above"}, {"step": "CCHC* → CHC* + C*", "values": "as above"}, {"step": "CHC* + H* → C2H2*", "rev-vdW-DF2": [-0.27, 0.7, 6.0, 7.3, 8.3], "r²SCAN+rVV10": [-0.17, 0.75, 5.4, 6.8, 7.8], "optB88-vdW": [-0.4, 0.7, 6.0, 7.3, 8.3], "RPBE": [-0.39, 0.7, 6.0, 7.3, 8.2], "bonds_at_the_saddle": "C–H 1.61 Å", "log10_prefactor": 13.5}, {"step": "CO* → CO(g)", "times": "2", "values": "as above"}, {"step": "C* + H* → CH*", "rev-vdW-DF2": [-0.28, 0.74, 5.5, 6.9, 7.8], "r²SCAN+rVV10": [-0.17, 0.82, 4.7, 6.2, 7.3], "optB88-vdW": [-0.35, 0.74, 5.5, 6.9, 7.9], "RPBE": [-0.37, 0.73, 5.6, 7.0, 8.0], "bonds_at_the_saddle": "C–H 1.61 Å", "log10_prefactor": 13.4}, {"step": "2 CH* → C2H2*", "times": "1/2", "rev-vdW-DF2": [0.46, 1.14, 0.6, 2.8, 4.3], "r²SCAN+rVV10": [0.57, 1.21, -0.1, 2.1, 3.7], "optB88-vdW": [0.4, 1.13, 0.7, 2.9, 4.4], "RPBE": [0.4, 1.13, 0.8, 2.9, 4.4], "bonds_at_the_saddle": "C–C 2.31 Å", "log10_prefactor": 12.8}, {"step": "C2H2* → C2H2(g)", "times": "3/2", "rev-vdW-DF2": [2.86, 2.86, -13.0, -7.8, -4.2], "r²SCAN+rVV10": [3.15, 3.15, -16.1, -10.4, -6.4], "optB88-vdW": [2.71, 2.71, -11.5, -6.6, -3.1], "RPBE": [2.1, 2.1, -5.0, -1.2, 1.5], "log10_prefactor": 17.3}, {"step": "2 H* → H2*, with no saddle by assumption", "values": "as above"}, {"step": "H2* → H2(g)", "values": "as above"}, {"step": "Rh* → Rh(s)", "values": "as above"}]}, "by_thermodynamics": {"about": "Each reactant's most favourable overall reaction by itself or with the film, whatever its rate, among the calculated solids and this network's gases, by rev-vdW-DF2's free energy at 300 °C.", "Rh(CH2CHCH2)(CO)2": {"reaction": "Rh(CH2CHCH2)(CO)2(g) → Rh(s) + 11/4 C(s) + CO2(g) + 5/4 CH4(g)", "electronic energy, and free energy at 200, 300 and 400 °C with each gas at 1 bar, in eV": {"rev-vdW-DF2": [-2.98, -3.39, -3.47, -3.55], "r²SCAN+rVV10": [-3.1, -3.51, -3.59, -3.67], "optB88-vdW": [-2.92, -3.33, -3.41, -3.49], "RPBE": [-2.18, -2.58, -2.67, -2.74]}, "agreement": "The functionals agree on the sign at 300 °C, where they differ by up to 0.92 eV, or 28% of its mean size."}, "H2O": "none"}, "decomposition_in_the_gas": {"method": "Single points in Gaussian bases in our DFT code, on PBE0-D3(BJ) structures, for the single steps that a search with the learned potential OrbMol-v2 found likeliest. Saddles have transition-state theory's rates, and bonds that break without one a ceiling, from rejoining at every collision. The rates are for 10 Pa of the vapour in 100 Pa of N2, and are forward ones alone, so less is lost where the products rejoin. Surfaces, chains and routes of several steps aren't counted, and can be far faster. Against 5 measured rates of silanes' and aluminium alkyls' eliminations at high pressure, the rates were off by a mean factor of 18.1 in ωB97M-V, 19.8 in PBE0-D3(BJ) and 86.0 in r²SCAN-D4. As free-energy barriers, in ωB97M-V, 8 differences between them of over 0.2 eV (0.68 on average) were 29% off, and 100% had the right sign. So ωB97M-V missed our pass mark (tenfold, with differences under 50% off and 85% right in sign). No transition metal's rate was checked, nor the slowing at low pressure. These rates aren't in the simulation.", "Rh(CH2CHCH2)(CO)2": {"fastest_at_400_°C": "Rh(CH2CHCH2)(CO)2 → Rh(CH2CHCH2)(CO) + CO", "log10 of a ceiling on the calculated channels' forward rate per second at 200, 300 and 400 °C": {"ωB97M-V": [-1.3, 1.8, 3.7], "PBE0-D3(BJ)": [-3.8, 0.0, 2.5], "r²SCAN-D4": [-5.3, -1.3, 1.5], "ωB97M(2)": [-3.3, 0.4, 2.8], "CCSD(T)": [-2.2, 1.2, 3.3]}}, "H2O": {"fastest_at_400_°C": "H2O → OH + H", "log10 of a ceiling on the calculated channels' forward rate per second at 200, 300 and 400 °C": {"ωB97M-V": [-45.4, -36.0, -29.4], "PBE0-D3(BJ)": [-44.1, -35.0, -28.5], "r²SCAN-D4": [-44.1, -34.9, -28.5], "ωB97M(2)": [-45.7, -36.3, -29.6], "CCSD(T)": [-45.7, -36.3, -29.6]}}}}, "simulated_growth": {"about": "Simulated every 25 °C. Growth is the metal's atoms a nm² in the last cycle, and counts from 0.15. It's unlimited, as in chemical vapour deposition, if it's over 30 or if a dose of the precursor by itself still deposits over a quarter as much after 200 to 1,900 s of it, on the shared steps, which lack any traps or routes that this cycle's add. That deposit may then still be changing, by tenfold or more. What one reactant deposits otherwise is named at about that share, and etching is a net loss of the metal. Such rates assume an endless supply of gas. Self-limited growth needn't be saturated, since the cycle may clear the residues that stop a reactant by itself. A window is where growth is self-limited, the metal's share of the deposit is within 9 at.% of the film's, the precursor doesn't go on depositing with its residues, and no foreign solid is named. One is named only if it's favoured at the end of every dose (in unlimited growth, of the precursor's), among the elements and the incomplete set of compounds, nearly all binary, that were calculated. The face also has to hold over one atom a nm² of each of its foreign elements, even if only in whole ligands, so a solid may be favoured within a window too. Of several, the one that gains most for each of its atoms is named, though another may be more stable. All four functionals put every checked deposition from a halide, a carbonyl or RuO4 too far uphill, by about half of its enthalpy's mean size, so a lack of growth, or etching, may be false even where they agree.", "doubt": "The precursor's carbon has no sink in the model's main runs, so any that stays shuts the face, and limits the growth by assumption. A lack of deposition by the precursor alone, or a window's upper end, is therefore no sign that it's stable. In the other limit, if its carbon can also become graphite with no barrier, which may be too easy, the precursor alone first goes on depositing at 200 °C in rev-vdW-DF2. Only bare C atoms and chains become graphite, so any other fragments can jam the face, and delay that by over 100 K.", "rev-vdW-DF2": {"outcomes": {"50 to 200 °C": "no growth of Rh, with solid C favoured", "225 to 650 °C": "unlimited growth, with solid C favoured"}, "°C": [100, 150, 200, 250, 300, 350, 400], "Rh in a cycle": [0, 0.011, 0.056, 2.3, 16, 80, 300], "Rh from the precursor alone, with no sink for its carbon": [0, 0, 0.053, 1.2, 13, 77, 300], "Rh from the precursor alone, if its residues can form solids, and its carbon graphite, with no barrier": [0, 0, 4.1, 6.1, 40, 430, 3400], "still_changing_in_the_last_cycle": "75 °C", "C left in broken ligands by its first dose": [7.2, 12, 12, 12, 12, 12, 12], "at_200_°C_where_the_cycles_give_no_growth": {"left_on_each_nm2": {"O*": 7.9, "CCHC*": 4.0}, "most_limiting_step": "CCHC* → CHC* + C*, in the dose and purge of Rh(CH2CHCH2)(CO)2. Its barrier on the bare face is 1.13 eV. Made ten times faster both ways, it raises the growth a few cycles later from 0.056 to 0.094, the most of 26 tried that pile up no residue. Over the last 20 of 200 more cycles the mean growth is 0.094 with that haste, and 0.056 without."}}, "r²SCAN+rVV10": {"outcomes": {"50 to 200 °C": "no growth of Rh, with solid C favoured", "225 to 650 °C": "unlimited growth, with solid C favoured"}, "°C": [100, 150, 200, 250, 300, 350, 400], "Rh in a cycle": [0, 0, 0.082, 0.49, 9.6, 49, 220], "Rh from the precursor alone, with no sink for its carbon": [0.009, 0, 0.043, 0.53, 6.2, 46, 220], "Rh from the precursor alone, if its residues can form solids, and its carbon graphite, with no barrier": [0.009, 0, 0.085, 5.0, 18, 170, 1400], "still_changing_in_the_last_cycle": "75 °C", "C left in broken ligands by its first dose": [7.1, 7.9, 12, 12, 12, 12, 12], "at_200_°C_where_the_cycles_give_no_growth": {"left_on_each_nm2": {"O*": 7.9, "CCHC*": 4.1, "CH3C*": 0.067}, "most_limiting_step": "CHCHC* → CHC* + CH*, in the dose and purge of H2O. Its barrier on the bare face is 1.19 eV. Made ten times faster both ways, it raises the growth a few cycles later from 0.082 to 0.14, the most of 19 tried that pile up no residue. Over the last 20 of 200 more cycles the mean growth is 0.15 with that haste, and 0.082 without."}}, "optB88-vdW": {"outcomes": {"50 to 175 °C": "no growth of Rh, with solid C favoured", "200 to 650 °C": "unlimited growth, with solid C favoured"}, "°C": [100, 150, 200, 250, 300, 350, 400], "Rh in a cycle": [0, 0.035, 0.2, 6.2, 73, 610, 3100], "Rh from the precursor alone, with no sink for its carbon": [0, 0.0088, 0.18, 4.6, 69, 610, 3100], "Rh from the precursor alone, if its residues can form solids, and its carbon graphite, with no barrier": [0, 0.0099, 4.2, 9.3, 90, 940, 6900], "C left in broken ligands by its first dose": [7.5, 12, 12, 12, 12, 12, 12], "at_175_°C_where_the_cycles_give_no_growth": {"left_on_each_nm2": {"O*": 8.0, "CCHC*": 3.9, "CH3C*": 0.078}, "most_limiting_step": "CHCHC* → CHC* + CH*, in the dose and purge of Rh(CH2CHCH2)(CO)2. Its barrier on the bare face is 1.17 eV. Made ten times faster both ways, it raises the growth a few cycles later from 0.072 to 0.26, the most of 21 tried that pile up no residue. Over the last 20 of 200 more cycles the mean growth is 0.26 with that haste, and 0.072 without."}}, "RPBE": {"outcomes": {"50 to 175 °C": "no growth of Rh, with solid C favoured", "200 to 650 °C": "unlimited growth, with solid C favoured"}, "°C": [100, 150, 200, 250, 300, 350, 400], "Rh in a cycle": [0, 0.024, 0.59, 9.4, 64, 180, 360], "Rh from the precursor alone, with no sink for its carbon": [0, 0.015, 0.54, 9.2, 64, 180, 360], "Rh from the precursor alone, if its residues can form solids, and its carbon graphite, with no barrier": [0, 0.043, 4.3, 22, 390, 9000, 140000], "C left in broken ligands by its first dose": [8.1, 10, 10, 9.8, 8.8, 7.5, 6.5], "at_175_°C_where_the_cycles_give_no_growth": {"left_on_each_nm2": {"CCHC*": 3.6}, "most_limiting_step": "CCHC* → CHC* + C*, in the dose and purge of Rh(CH2CHCH2)(CO)2. Its barrier on the bare face is 1.18 eV. Made ten times faster both ways, it raises the growth a few cycles later from 0.12 to 0.41, the most of 16 tried that pile up no residue. Over the last 20 of 200 more cycles the mean growth is 0.41 with that haste, and 0.12 without."}}, "rev-vdW-DF2, if every adsorbate crowds every other": {"50 to 175 °C": "no growth of Rh, with solid C favoured", "200 to 650 °C": "unlimited growth, with solid C favoured"}}, "one_simulated_cycle": {"about": "Cycle 7 of rev-vdW-DF2's simulation at 225 °C, on each nm². Only the largest amounts are given.", "doses": [{"dose": "Rh(CH2CHCH2)(CO)2", "gases_given_off_less_taken_up": {"CO2(g)": 0.45, "H2O(g)": 0.32, "Rh(CH2CHCH2)(CO)2(g)": -0.28, "CO(g)": 0.25, "C2H2(g)": 0.22, "H2(g)": 0.11}, "left_after_its_purge": {"O*": 6.8, "CCHC*": 4.0}}, {"dose": "H2O", "gases_given_off_less_taken_up": {"H2(g)": 1.5, "H2O(g)": -1.4, "CO2(g)": 0.26}, "left_after_its_purge": {"O*": 7.7, "CCHC*": 3.8, "C*": 0.15, "CH*": 0.051}}]}, "simulated_window_up_to_400_°C": {"rev-vdW-DF2": "none", "r²SCAN+rVV10": "none", "optB88-vdW": "none", "RPBE": "none", "agreement": "No functional has one.", "rev-vdW-DF2, if every adsorbate crowds every other": "none"}}